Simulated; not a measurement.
{"material": "A free film of monoclinic (P2₁/c) ZrO2 with (-111) faces, 5 layers of cations thick, at its crystal's own lattice, with 2 × (O replaced by 2 F) on each face of the cell", "series": ["A free film of monoclinic (P2₁/c) ZrO2 with (-111) faces, 5 layers of cations thick, at its crystal's own lattice, with both faces ended alike. What changes is the ending.", "A free film of a compound in the phase monoclinic (P2₁/c) with (-111) faces, 5 layers of cations thick, at its crystal's own lattice, with 2 × (O replaced by 2 F) on each face of the cell. What changes is the compound.", "A free film of monoclinic (P2₁/c) ZrO2 with (-111) faces, 5 layers of cations thick, at its crystal's own lattice, with n × (O replaced by 2 F) on each face of the cell. What changes is the number n.", "A free film of ZrO2 with faces that come from the fluorite cube's {111}, 5 layers of cations thick, at its crystal's own lattice, with 2 × (O replaced by 2 F) on each face of the cell. What changes is the phase and its face."], "method": "Plane-wave PAW DFT in VASP 6.6.1, with static nuclei and a 600 eV cutoff, on a neutral periodic film of Zr20O36F8 with 14 Å of vacuum and a dipole correction. It was cut from the crystal's r²SCAN+rVV10 structure (indexed on a cell of 5.130, 5.234 and 5.291 Å at 90.0°, 99.1° and 90.0°), with a face of 6.760 × 7.328 Å at 63.6°. Energies are on a 1×2 k-mesh that is shifted off Γ. Levels are on a 2×2 one with Γ, which can miss a band's edge, and so are HSE06's energies, as differences from r²SCAN+rVV10's. One-shot HSE06 is HSE06's energy and levels on r²SCAN+rVV10's orbitals, without self-consistency. There is no vibrational energy, substrate or electrode. The learned potential PET-MAD, with an electrostatic term of ours, relaxed 519 arrangements of a face on 1 cut of the crystal, with the inside held, and then 48 whole films. It also relaxed 1 start made from the forms that like films take at another thickness or strain, in a smaller cell or in a like compound. With steps from PET-MAD, r²SCAN+rVV10 relaxed 3 structures, and this is the lowest that keeps the phase. The others ended +0.02 and +0.14 eV from it. No larger cell was searched, and no other phase unless this film or a like one fell into it. Every atom was free, with no symmetry. The other functionals' values are single points on that structure and on its crystal's. By our own marks, a film keeps its phase if at most a twentieth of its middle layers' bonds break, as few are new, and as vectors they lie within 0.42 Å of the crystal's on average. A bond that moves by over 1.2 Å counts as broken.", "known_errors": ["We have no measured energy for this sort of ending.", "The crystals' ionisation energies in HSE06, one-shot or self-consistent, against 9 from photoemission on oxides and GaN: 7% off on average (our mark is 10%), and 3 are too large in size; the changes between them are 71% off (mark 50%), and 24 of 27 go the right way. This missed our marks.", "A search with twice the effort, from another seed, found a lower form, by over 0.02 J/m², in 3 of 34 films with an ending or moved ions that keep their phase. The largest gain was 0.09 J/m², or 8% of their mean surface energy.", "The records give the forms so found, but a film with no such start may have missed as much.", "In PBEsol, Quantum ESPRESSO's energies for each area differ from VASP's by 1.1% on average, in 82 of our bare films.", "On average over the 319 of our bare ZrO2 films that had both, one-shot HSE06 differs from self-consistent HSE06 by 0.2% in the energy for each area, +0.05 eV (+0.6%) in the ionisation energy and +0.12 eV (+2.4%) in the gap."], "thickness_at_the_crystal's_density_nm": 1.58, "r²SCAN+rVV10_phase": "Of the 50 bonds that its middle has as cut, it has broken 0, and it has made 0 new. As vectors they lie 0.05 Å from the crystal's. The coordination there is 6.7. So it keeps its phase.", "energies": {"about": "The film's energy over that of its crystal and the gases, for the area of its two faces, so it's their mean. The cell takes up 8 HF and gives off 4 H2O, as free molecules at 0 K.", "surface_energy_J_per_m2": {"r²SCAN+rVV10": -0.169, "r²SCAN": -0.339, "PBEsol": -0.254, "LDA": -0.254, "one-shot HSE06": -0.311}, "the_compound's_usual_phase": "monoclinic (P2₁/c)", "the_film's_energy_over_that_phase's_crystal_and_the_gases_meV_per_cation": {"r²SCAN+rVV10": -46.9, "r²SCAN": -94.0, "PBEsol": -70.4, "LDA": -70.4, "one-shot HSE06": -86.2}, "coverage": "4.51 × (O replaced by 2 F) per nm²", "energy_of_the_change_from_the_bare_film_eV": {"for": "each (O replaced by 2 F)", "r²SCAN+rVV10": -2.122, "r²SCAN": -2.049, "PBEsol": -1.85, "LDA": -2.144, "one-shot HSE06": -1.876, "methods_agree_on_the_sign": "yes"}}, "r²SCAN+rVV10_stress": {"about": "The film's stress beyond its crystal's, as the mean of its two faces. It's positive where a face would shrink, and x is along the cell's first axis.", "surface_stress_N_per_m": {"xx": -0.03, "yy": -0.28, "xy": 0.78}}, "levels_eV": {"the_top's_vacuum_over_the_bottom's": {"r²SCAN+rVV10": 0.79, "r²SCAN": 0.79, "PBEsol": 0.72, "LDA": 0.72}, "about_the_edges": "Against the vacuum beside each face. The film's own edges are its last filled and first empty levels, wherever in the film they lie. The crystal's edges are those of the bulk, placed by the mean potential at the middle layers' cations, so they leave out surface states and confinement.", "the_film's_own_edges": {"r²SCAN+rVV10": {"top": {"ionisation_energy": 9.08, "electron_affinity": 4.83}, "bottom": {"ionisation_energy": 8.29, "electron_affinity": 4.04}, "gap": 4.25}, "one-shot HSE06": {"top": {"ionisation_energy": 9.81, "electron_affinity": 4.38}, "bottom": {"ionisation_energy": 9.02, "electron_affinity": 3.59}, "gap": 5.43}}, "the_crystal's_edges": {"r²SCAN+rVV10": {"top": {"ionisation_energy": 9.03, "electron_affinity": 4.89}, "bottom": {"ionisation_energy": 8.24, "electron_affinity": 4.1}, "gap": 4.15}, "one-shot HSE06": {"top": {"ionisation_energy": 9.76, "electron_affinity": 4.45}, "bottom": {"ionisation_energy": 8.97, "electron_affinity": 3.66}, "gap": 5.31}}, "change_in_the_crystal's_ionisation_energy_from_the_bare_film_as_the_faces'_mean": {"r²SCAN+rVV10": 1.48, "one-shot HSE06": 1.48, "methods_agree_on_the_sign": "yes"}}, "r²SCAN+rVV10_structure": {"about": "Coordinations are Hoppe's effective ones, with their weighted bond lengths. An anion's charge is Bader's, with its hydrogens'. A face's anions are those down to 1.2 Å under its outer layer of cations.", "space_group_within_0.05_A": "P1", "its_cut_leaves_two_like_faces": true, "the_crystal": {"coordination": 6.7, "bond_A": 2.143, "bader_charge_e": 2.68, "anions": ["4 O on 3 cations at 2.10 Å, -1.31 e", "4 O on 4 cations at 2.21 Å, -1.36 e"]}, "layers_of_cations_from_the_top": {"coordination": [6.1, 6.6, 6.7, 6.7, 6.6], "bond_A": [2.094, 2.139, 2.142, 2.145, 2.127], "bader_charge_e": [2.7, 2.67, 2.67, 2.67, 2.72]}, "spacings_between_them_A": [3.189, 3.18, 3.176, 3.17], "their_changes_from_the_crystal's_percent": [0.9, 0.6, 0.5, 0.3], "each_face's_anions_and_any_foreign_ones_inside": {"top": ["2 F on 1 cation at 1.90 Å, -0.67 e", "1 F on 2 cations at 2.12 Å, -0.74 e", "1 F on 3 cations at 2.25 Å, -0.79 e", "3 O on 3 cations at 2.08 Å, -1.30 e", "2 O on 4 cations at 2.22 Å, -1.36 e"], "bottom": ["1 F on 1 cation at 1.93 Å, -0.71 e", "2 F on 2 cations at 2.17 Å, -0.76 e", "1 F on 3 cations at 2.23 Å, -0.79 e", "3 O on 3 cations at 2.10 Å, -1.30 e", "2 O on 4 cations at 2.20 Å, -1.34 e"]}, "cell_A": [[6.76, 0.0, 0.0], [3.255, 6.566, 0.0], [0.0, 0.0, 31.0]], "fractional_positions": {"F": "0.4970 0.1475 0.7742; 0.5032 0.7353 0.7618; 0.7838 0.2552 0.7396; 0.7332 0.8743 0.7180; 0.9817 0.0076 0.2975; 0.9325 0.6967 0.2515; 0.2593 0.9387 0.2449; 0.7768 0.1785 0.2258", "O": "0.1477 0.3610 0.7228; 0.1247 0.8947 0.7040; 0.3948 0.5160 0.7007; 0.7957 0.5493 0.6773; 0.3686 0.0530 0.6750; 0.7328 0.1679 0.6625; 0.0840 0.6194 0.6364; 0.4511 0.7211 0.6250; 0.0185 0.2422 0.6217; 0.6938 0.8895 0.6023; 0.4187 0.2697 0.5955; 0.0977 0.9176 0.5765; 0.6630 0.4329 0.5702; 0.0231 0.5503 0.5578; 0.3927 0.9763 0.5363; 0.7535 0.0915 0.5237; 0.3167 0.6135 0.5176; 0.9950 0.2613 0.5012; 0.7185 0.6377 0.4898; 0.4026 0.2856 0.4738; 0.9615 0.8057 0.4680; 0.3186 0.9316 0.4568; 0.7000 0.3386 0.4328; 0.0584 0.4554 0.4208; 0.6163 0.9821 0.4150; 0.3016 0.6300 0.4026; 0.0227 0.0053 0.3887; 0.7078 0.6547 0.3714; 0.2613 0.1764 0.3635; 0.6170 0.3027 0.3523; 0.0238 0.6798 0.3325; 0.3650 0.8256 0.3238; 0.9188 0.3584 0.3096; 0.5903 0.0005 0.2937; 0.3146 0.3723 0.2786; 0.5514 0.5592 0.2683", "Zr": "0.5022 0.2156 0.7153; 0.4779 0.7510 0.7007; 0.0494 0.6473 0.6990; 0.0057 0.2017 0.6900; 0.8096 0.5817 0.6087; 0.3413 0.0261 0.6012; 0.7733 0.1296 0.5977; 0.3021 0.5769 0.5859; 0.1130 0.9525 0.5075; 0.6425 0.3961 0.4978; 0.0757 0.4990 0.4929; 0.5996 0.9485 0.4851; 0.4201 0.3193 0.4039; 0.9476 0.7638 0.3965; 0.3782 0.8680 0.3923; 0.8985 0.3156 0.3808; 0.7170 0.6899 0.3031; 0.2457 0.1343 0.2957; 0.6654 0.2512 0.2837; 0.2148 0.6912 0.2820"}}, "run_times": ["a crystal's r²SCAN+rVV10 relaxation in VASP, with steps from PET-MAD (12 atoms): 274 s on 16 vCPUs (AMD EPYC).", "a search of the faces with the learned potential PET-MAD, 5 runs (60 to 64 atoms): 151 to 247 s each on 16 vCPUs (AMD EPYC, Intel Xeon).", "a film's r²SCAN+rVV10 relaxation in VASP, with steps from PET-MAD, 4 runs (60 to 64 atoms): 602 to 1,384 s each on 16 vCPUs (AMD EPYC, Intel Xeon).", "relaxations with the learned potential PET-MAD, 3 runs (60 to 64 atoms): 32 to 57 s each on 8 vCPUs (AMD EPYC, Intel Xeon).", "a film's single points in VASP, in r²SCAN+rVV10, r²SCAN, PBEsol and the LDA, with Bader's charges by critic2, 2 runs (60 to 64 atoms): 1,135 to 1,407 s each on 16 vCPUs (AMD EPYC).", "a film's one-shot HSE06 single point in VASP, after one in r²SCAN+rVV10, 2 runs (60 to 64 atoms): 1,290 to 1,825 s each on 16 vCPUs (AMD EPYC, Intel Xeon).", "a crystal's single points in VASP, in r²SCAN+rVV10, r²SCAN, PBEsol and the LDA, with Bader's charges by critic2 (12 atoms): 253 s on 8 vCPUs (AMD EPYC).", "a crystal's one-shot HSE06 single point in VASP, after one in r²SCAN+rVV10, 2 runs (12 atoms): 197 to 276 s each on 8 vCPUs (AMD EPYC).", "a crystal's single points in VASP, in r²SCAN+rVV10, r²SCAN, PBEsol and the LDA, with Bader's charges by critic2 (12 atoms): 179 s on 16 vCPUs (AMD EPYC).", "a molecule's r²SCAN+rVV10 relaxation in VASP, and its single points in the other functionals, 2 runs (2 to 3 atoms): 457 to 496 s each on 16 vCPUs (AMD EPYC)."]}